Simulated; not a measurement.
{"material": "RhTe2", "space_group": "Pa-3 (205)", "method": "Plane-wave PAW DFT in our DFT code, on a perfect, fully ordered crystal, which may really be disordered, or stable only at another pressure or temperature. The main method, r²SCAN, relaxed it at 0 K within its space group, and searched its primitive cell for a lower electronic or magnetic state. Its Fermi surface is in r²SCAN, PBEsol, LAK (the meta-GGA of Lebeda, Aschebrock and Kümmel), HSE06 and r²SCAN with spin–orbit coupling, all from that structure and any moments, with no further search. Spin–orbit coupling is left out unless it's named. The interpolated bands were cut into sheets at a row of energies, for a thermal mean at 295 K, and Chambers's formula was summed over the electrons' semiclassical orbits on them, without magnetic breakdown. Except in any section on phonons, the scattering isn't calculated. Every state is assumed to have either the same mean free path λ or the same relaxation time, whose size then cancels from the weak-field Hall coefficient. In r²SCAN, PBEsol and r²SCAN with spin–orbit coupling the sheets are the program's coarser ones, since the run with the usual ones failed. The Hall tensors for assumed scattering in r²SCAN, PBEsol and r²SCAN with spin–orbit coupling, at 295 K, and any bands' parts of them, come instead from further runs, in which our own code summed the weak-field limit of Chambers's formula over the sheets' triangles, with no orbits. Those sheets were cut at the usual accuracy, though in r²SCAN, PBEsol and r²SCAN with spin–orbit coupling without the program's optional refinement.", "definitions": "The Hall tensor R is that of E = (R B) × J, and is negative for electrons. Its mean is a third of its trace. The Hall density is 1/|eR|, from that mean, and counts the carriers only for a single round pocket. ρλ is the resistivity times an equal path, and its mean is that of the mean conductivity. The Hall mobility is the size of the mean R over the mean resistivity, so in an anisotropic metal it mixes directions. It's left out where the anisotropy is extreme, or puts it above the mobility for every choice of axes. The ballistic conductance is per area of the named plane. x lies along a, y in the plane of a and b, and z at right angles to both.", "tests": "Our tests, as shares of a Hall tensor's largest component (or of 0.5e-10 m³/C, if that is more), for assumed scattering: in the main method, finer meshes and sheets moved about 4,000 metals' tensors at 0 K by a median 0.3%, about one in 100 by over 10%, and the worst by 56%. Our own sum over the triangles stands in for the orbits where the usual sheets failed, where ρλ differs over tenfold between directions, or where the tensors at 0 and 295 K lie very far apart. In PBEsol, VASP with BoltzTraP2 repeated 131 cells of up to 8 atoms within a median 2.5% for equal paths and 5% for equal times, though a tenth were over about 20% off, and the worst 73%. The finer settings moved the mean transverse magnetoresistance at 100 T nm by a median 0.3% of itself and up to 20%, where it's over 0.001%. HSE06's k-mesh is twice as coarse as the others', and neither it nor the phonons' meshes were tested.", "lab_check": "Our Hall coefficients missed their lab check, which was fixed beforehand for equal paths. In 15 nonmagnetic compounds at room temperature, two of them silicides and none an aluminide, the main method's differed from the measured ones by a median 59%, with one sign wrong, and 5 of 14 elements' signs were wrong too. For equal times the compounds' differed by 57%, with no sign wrong. With the phonons' own scattering they differed by 39%, with no sign wrong, in the 14 that gave a value. Most of the measurements are of films or were read off figures, and three doubtful ones were left out. Other studies of three of our worst misses, which we looked for only afterwards, differ from those used by up to tenfold and lie nearer to ours, so these figures may overstate our errors up to twofold.", "series": ["The Rh–Te system: Hall coefficients"], "doubts": ["Some of these results are doubtful; see the notes after them."], "with_the_phonons'_scattering": "Its phonons weren't calculated, so its stability is unchecked too.", "Hall_coefficient_at_295_K_for_assumed_scattering_1e-10_m3_C": {"r²SCAN": {"equal_mean_free_paths": -1.81, "equal_relaxation_times": -3.07}, "PBEsol": {"equal_mean_free_paths": -1.89, "equal_relaxation_times": -2.91}, "LAK": {"equal_mean_free_paths": -1.79, "equal_relaxation_times": -3.19}, "HSE06": {"equal_mean_free_paths": -1.74, "equal_relaxation_times": -3.01}, "r²SCAN with spin–orbit coupling": {"equal_mean_free_paths": -2.17, "equal_relaxation_times": -3.65}}, "its_mean_for_equal_paths": {"sign": "All 5 methods with a value have it negative, though they share that assumption.", "range_across_methods_1e-10_m3_C": 0.43, "as_percent_of_their_mean_size": 23.0}, "from_that_mean": {"r²SCAN": {"sign": "as of electrons", "Hall_density_1e22_per_cm3": 3.44, "Hall_density_per_atom": 0.789, "Hall_mobility_for_each_nm_of_path_cm2_V_s": 1.22}, "PBEsol": {"sign": "as of electrons", "Hall_density_1e22_per_cm3": 3.31, "Hall_density_per_atom": 0.758, "Hall_mobility_for_each_nm_of_path_cm2_V_s": 1.29}, "LAK": {"sign": "as of electrons", "Hall_density_1e22_per_cm3": 3.49, "Hall_density_per_atom": 0.8, "Hall_mobility_for_each_nm_of_path_cm2_V_s": 1.18}, "HSE06": {"sign": "as of electrons", "Hall_density_1e22_per_cm3": 3.6, "Hall_density_per_atom": 0.824, "Hall_mobility_for_each_nm_of_path_cm2_V_s": 1.13}, "r²SCAN with spin–orbit coupling": {"sign": "as of electrons", "Hall_density_1e22_per_cm3": 2.88, "Hall_density_per_atom": 0.66, "Hall_mobility_for_each_nm_of_path_cm2_V_s": 1.4}}, "by_band_in_r²SCAN_for_equal_paths": {"about": "The bands near the Fermi level, upwards in energy, but for those with next to no part. Two that a screw axis sticks together on a face of the zone count as one.", "bands": [{"percent_of_the_conductivity": 53.8, "part_of_the_mean_Hall_coefficient_1e-10_m3_C": 1.99}, {"percent_of_the_conductivity": 46.2, "part_of_the_mean_Hall_coefficient_1e-10_m3_C": -3.8}]}, "magnetoresistance": {"about": "The rise of the resistivity in a field, in % and to no finer than 0.001, for equal paths. It depends only on the field times the path. A mean is over fields and currents along x, y and z. These values have no lab check.", "transverse_mean": {"r²SCAN": {"100 T nm": 1.5, "1000 T nm": 40.0}, "PBEsol": {"100 T nm": 1.6, "1000 T nm": 42.0}, "LAK": {"100 T nm": 1.3, "1000 T nm": 39.0}, "HSE06": {"100 T nm": 1.2, "1000 T nm": 40.0}, "r²SCAN with spin–orbit coupling": {"100 T nm": 2.3, "1000 T nm": 54.0}}, "longitudinal_mean": {"r²SCAN": {"100 T nm": 0.91, "1000 T nm": 25.0}, "PBEsol": {"100 T nm": 0.94, "1000 T nm": 26.0}, "LAK": {"100 T nm": 0.78, "1000 T nm": 25.0}, "HSE06": {"100 T nm": 0.69, "1000 T nm": 24.0}, "r²SCAN with spin–orbit coupling": {"100 T nm": 0.68, "1000 T nm": 16.0}}}, "Fermi_surface": {"r²SCAN": {"rho_lambda_1e-16_ohm_m2": 14.9, "mean_speed_1e5_m_s": 4.87, "ballistic_conductance_1e15_S_m2": {"(001)": 0.499, "(110)": 0.508, "(111)": 0.495}}, "PBEsol": {"rho_lambda_1e-16_ohm_m2": 14.6, "mean_speed_1e5_m_s": 4.6, "ballistic_conductance_1e15_S_m2": {"(001)": 0.511, "(110)": 0.517, "(111)": 0.506}}, "LAK": {"rho_lambda_1e-16_ohm_m2": 15.1, "mean_speed_1e5_m_s": 4.93, "ballistic_conductance_1e15_S_m2": {"(001)": 0.493, "(110)": 0.501, "(111)": 0.487}}, "HSE06": {"rho_lambda_1e-16_ohm_m2": 15.3, "mean_speed_1e5_m_s": 5.58, "ballistic_conductance_1e15_S_m2": {"(001)": 0.487, "(110)": 0.495, "(111)": 0.482}}, "r²SCAN with spin–orbit coupling": {"rho_lambda_1e-16_ohm_m2": 15.5, "mean_speed_1e5_m_s": 4.57, "ballistic_conductance_1e15_S_m2": {"(001)": 0.482, "(110)": 0.488, "(111)": 0.476}}}, "at_0_K": {"Hall_coefficient_1e-10_m3_C": {"r²SCAN": {"equal_mean_free_paths": -1.83, "equal_relaxation_times": -3.07}}, "largest_change_of_a_component_with_finer_meshes_and_sheets_in_r²SCAN": {"equal_mean_free_paths": {"1e-10_m3_C": 0.004, "percent_of_the_largest_component": 0.2}, "equal_relaxation_times": {"1e-10_m3_C": 0.008, "percent_of_the_largest_component": 0.3}}}, "copper_calculated_likewise": {"Hall_coefficient_at_295_K_1e-10_m3_C": {"with_the_phonons'_scattering": {"r²SCAN": -0.399, "PBEsol": -0.389, "RPBE": -0.477}, "equal_mean_free_paths": {"r²SCAN": -0.357, "PBEsol": -0.358, "LAK": -0.35, "HSE06": -0.375}, "equal_relaxation_times": {"r²SCAN": -0.452, "PBEsol": -0.453, "LAK": -0.444, "HSE06": -0.472}}, "transverse_magnetoresistance_at_100_T_nm_percent": {"r²SCAN": 0.027, "PBEsol": 0.027, "LAK": 0.027, "HSE06": 0.028}}, "structure_in_r²SCAN": {"conventional_cell": {"lengths_A": [6.5017, 6.5017, 6.5017], "angles_deg": [90.0, 90.0, 90.0]}, "primitive_vectors_A": [[6.5017, 0.0, 0.0], [0.0, 6.5017, 0.0], [0.0, 0.0, 6.5017]], "fractional_sites": [["Rh", 0.0, 0.0, 0.0], ["Rh", 0.5, 0.0, 0.5], ["Rh", 0.0, 0.5, 0.5], ["Rh", 0.5, 0.5, 0.0], ["Te", 0.369, 0.369, 0.369], ["Te", 0.131, 0.631, 0.869], ["Te", 0.631, 0.869, 0.131], ["Te", 0.869, 0.131, 0.631], ["Te", 0.631, 0.631, 0.631], ["Te", 0.869, 0.369, 0.131], ["Te", 0.369, 0.131, 0.869], ["Te", 0.131, 0.869, 0.369]]}, "notes_on_the_results": {"doubts": ["In HSE06 the program warned of a possible lower state, with a gap or unpaired spins, though true metals can get that warning too. None was searched for."]}, "run_times": ["r²SCAN relaxation of the crystal, with a search for lower electronic states, in our DFT code (12 atoms): 59 s on 32 vCPUs (Intel Xeon).", "r²SCAN Fermi sheets at 295 K, with their orbits in a magnetic field, in our DFT code, in which at least one calculation stopped for want of memory: 78 s on 16 vCPUs (Intel Xeon).", "r²SCAN Fermi sheets at 295 K, with their orbits in a magnetic field, in our DFT code (12 atoms): 28 s on 16 vCPUs (AMD EPYC).", "r²SCAN Fermi sheets at 0 K, with their orbits in a magnetic field, in our DFT code, 2 runs (12 atoms): 20 to 76 s each on 16 vCPUs (AMD EPYC, Intel Xeon).", "PBEsol Fermi sheets at 295 K, with their orbits in a magnetic field, in our DFT code, in which at least one calculation stopped for want of memory: 72 s on 16 vCPUs (AMD EPYC).", "PBEsol Fermi sheets at 295 K, with their orbits in a magnetic field, in our DFT code (12 atoms): 27 s on 16 vCPUs (AMD EPYC).", "LAK Fermi sheets at 295 K, with their orbits in a magnetic field, in our DFT code (12 atoms): 253 s on 16 vCPUs (Intel Xeon).", "HSE06 Fermi sheets at 295 K, with their orbits in a magnetic field, in our DFT code (12 atoms): 870 s on 16 vCPUs (Intel Xeon).", "r²SCAN with spin–orbit coupling Fermi sheets at 295 K, with their orbits in a magnetic field, in our DFT code, in which at least one calculation stopped for want of memory: 76 s on 16 vCPUs (AMD EPYC 9R45).", "r²SCAN with spin–orbit coupling Fermi sheets at 295 K, with their orbits in a magnetic field, in our DFT code (12 atoms): 75 s on 16 vCPUs (AMD EPYC 9755).", "r²SCAN Fermi sheets at 295 K, for the sum over their triangles, in our DFT code (12 atoms): 27 s on 16 vCPUs (Intel Xeon).", "PBEsol Fermi sheets at 295 K, for the sum over their triangles, in our DFT code (12 atoms): 28 s on 16 vCPUs (AMD EPYC).", "r²SCAN with spin–orbit coupling Fermi sheets at 295 K, for the sum over their triangles, in our DFT code (12 atoms): 49 s on 16 vCPUs (AMD EPYC)."]}